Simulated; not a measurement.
{"formula": "In3UBr7", "space_group": "P1", "property": "effective masses", "method": {"name": "r²SCAN+U without spin–orbit coupling or phonons, as the bare bands' conductivity masses, averaged over each edge's carriers at 300 K", "program": "The DFT code and BoltzTraP2 26.3.1", "known_error": "We have no test on magnets or on bands as narrow as its electrons', whose masses depend strongly on the functional and the U, and whose real carriers often hop as small polarons."}, "notes": ["A carrier's mass is the harmonic mean over directions.", "The distance to the next band is the least at one k-point, among the states within 0.1 eV of the edge.", "A density-of-states mass is that of one band with both spins which would hold as many carriers.", "The moments are held in their order, which a real crystal may have lost at 300 K. Another order, even of nearly the same energy, can halve or double a heavy mass.", "Values are capped at 50 mₑ. A heavier mass is only rough, and the interpolation's noise can make it far too light.", "These masses can depend strongly on the U, and with the same U two codes differed by a quarter in one of our tests. Real carriers in such a crystal may hop as small polarons, which are left out.", "In reality an actinide's 5f bands are much changed by spin–orbit coupling and by correlation, which are left out, so the figures for any edge that is made of them are only a rough guide.", "Coordinates of k are in the reciprocal axes of the conventional cell.", "The remaining notes are on the crystal's structure and ground state.", "The ground state's moments on uranium are the spins alone, without the orbital moments that spin–orbit coupling brings. The real moments on uranium, and their order, may be quite different, or they may vanish.", "An order of f orbitals can distort a crystal far more here than it really does.", "In our tests on UO₂, CeO₂ and CeF₃, the gap in r²SCAN+U was about 1 to 3 eV too narrow (against the measured gaps in Chen and Kaltsoyannis, J. Phys. Chem. C 126, 11426, 2022; Lukens et al., Chemical Science, 2023; and Itoh et al., Journal of Luminescence, 2009).", "r²SCAN+U can choose the wrong magnetic order, or give one to a crystal that really has none."], "caution": "Some of these results are doubtful; see the notes after them.", "values": {"electron_mass_mₑ": 22, "electron_masses_by_direction_mₑ": {"at 7° from [1−10]": 12, "at 4° from c": 22, "at 25° from [111]": "over 50"}, "electron_density_of_states_mass_mₑ": 7.1, "effective_density_of_conduction_states_at_300_K_per_cm3": 4.7e+20, "conduction_bottom_at": "zone-boundary point k = (0.5, 0.5, −0.5)", "distance_to_the_next_conduction_band_of_its_spin_eV": 0.16, "distance_to_the_conduction_bottom_of_the_other_spin_eV": 1.08, "hole_mass_mₑ": 2.5, "hole_masses_by_direction_mₑ": {"at 21° from [111]": 1.4, "at 8° from [11−1]": 3.1, "at 13° from [1−10]": 6.9}, "hole_density_of_states_mass_mₑ": 2.3, "effective_density_of_valence_states_at_300_K_per_cm3": 8.9e+19, "valence_top_at": "Γ", "distance_to_the_next_valence_band_of_its_spin_eV": 0.2, "distance_to_the_valence_top_of_the_other_spin_eV": 0.13}, "structure": {"cell": {"a": 7.191, "b": 7.617, "c": 8.222, "alpha": 108.19, "beta": 106.52, "gamma": 99.62}, "sites": [["In", "1a", 0, 0, 0], ["In", "1a", 0.2208, 0.9073, 0.593], ["In", "1a", 0.5515, 0.6579, 0.019], ["U", "1a", 0.6814, 0.3639, 0.4571], ["Br", "1a", 0.058, 0.5841, 0.7637], ["Br", "1a", 0.3598, 0.9679, 0.2775], ["Br", "1a", 0.3648, 0.3494, 0.1254], ["Br", "1a", 0.5713, 0.6984, 0.5958], ["Br", "1a", 0.6074, 0.2827, 0.7481], ["Br", "1a", 0.9, 0.0957, 0.3849], ["Br", "1a", 0.9018, 0.5387, 0.2804]], "relaxed_in": "r²SCAN+U (U = 1 eV on uranium)", "starting_structure": "a calculated one from the Alexandria database"}, "ground_state": {"method": "r²SCAN+U", "program": "dft", "energy_above_hull_meV_per_atom": 70, "magnetic_order": "ferromagnetic", "kind_of_order_is_decided_in_this_method": false}, "notes_on_the_results": {"notes": ["Electrons, whose edge lies at the zone-boundary point k = (0.5, 0.5, −0.5): 12.5 mₑ at 7° from [1−10], 21.6 at 4° from c and 83 at 25° from [111], with a harmonic mean of 21.7. Their density-of-states mass, that of one band with both spins which would hold as many carriers as all their valleys do, is 7.06 mₑ. At the edge's own wavevector, the next band of its spin lies 0.26 eV higher. Among the states within 0.1 eV of the edge, that vertical distance falls to about 0.16 eV. The other spin's edge lies about 1.08 eV higher.", "The gap of these bands, 0.98 eV, is well under HSE06's, 1.95, so their edges may be other states than the real ones, or have other shapes.", "The remaining notes are on the crystal's structure and ground state.", "The crystal's relaxation moved far from the starting structure.", "The crystal's relaxation began in space group Cm with 11 atoms in the primitive cell, and didn't keep that symmetry.", "The magnetic order is undecided, since the lowest states are too close to rank with confidence. The spins lie 7.2 Å or more apart and hardly couple, so they would be paramagnetic at all but the lowest temperatures.", "The gap depends on the order: in r²SCAN+U and on the same k-points, another state, with opposed spins and no net moment, has a gap that is 0.10 eV wider."]}, "run_times": {"this_property": ["r²SCAN+U single point with band energies, 5 runs (11 atoms, 120 k-points, spin-polarised): from 2.4 min (bands at 267 k-points) to 4.4 min (bands at 320 k-points) on 16 vCPUs (Intel Xeon), summing to 18 min.", "BoltzTraP2, band interpolation and Boltzmann transport (11 atoms, 7 bands, 608 irreducible k-points): 7 s on 4 vCPUs (AMD EPYC).", "Together these used 4.9 vCPU-hours."]}}